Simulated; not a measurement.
{"property": "binding energies and charge levels of a defect pair", "host": "hafnon, HfSiO₄", "formula": "HfSiO4", "space_group": "I4_1/amd", "defect": "La on a site of Hf next to Si on a site of Hf", "symbol": "La_Hf–Si_Hf", "method": "The defects' values and the gaps are calculated by DFT, and not measured. The main ones are the hybrid HSE06's, with PBE0's and r²SCAN's beside them where those were obtained. The program is the DFT code, a plane-wave PAW code, at 420 eV, with one mean-value k-point in each supercell. In every functional the cell is held at r²SCAN's lattice, and the host's sites and the distances between them are r²SCAN's. At each charge r²SCAN relaxed many starts in the small cell (sites, bonds made or broken, spins and random moves), and the best of those in the main cell. HSE06 then relaxed the best few at the charges that might be stable, with further starts where a carrier might settle on one atom. PBE0, whose gap is wider, relaxed HSE06's lowest states again. Charged cells have Kumagai and Oba's correction (Phys. Rev. B 89, 195205), by our own code, with the static permittivity. Band edges are the perfect crystal's in the same functional, a hybrid's from a coarse mesh plus r²SCAN's change to a fine one, and they aren't shifted to the measured gap. As a check of the size, r²SCAN's lowest structures were relaxed again in the large cell. There is no spin–orbit coupling, dispersion term or vibrational energy. Each run's spin is collinear and fixed. Open shells with no net spin were tried only on dangling bonds in a covalent crystal, or where some moments had turned over by themselves. Holes on separate anions were mostly tried only with parallel spins, so their net spin is undecided.", "known_error": "Against 60 measured levels of pairs, most of them in Si and none a deep one in an oxide, this method's HSE06 missed by 0.09 eV on average and by at most 0.42, so close levels or spins may be in the wrong order, and 14 of the 60 came out metastable or at or beyond a band's edge. Against 18 measured binding energies HSE06 missed by 0.21 eV on average and by at most 0.74, nearly always binding too strongly. Other functionals' values weren't checked against measurements. Levels in wide-gap oxides and nitrides are probably less sure, since they move with the share of exact exchange. The large cell moved about 95% of r²SCAN's levels and bindings by 0.09 eV or less, though it tends to move a layered host's further. Searching 61 defects again, with three times the random moves, found a lower state in HSE06 for 5 of them, by 0.2 to 0.5 eV, and at 7 of 183 stable charges.", "definitions": "The two parts are nearest neighbours of their kinds of site, and an interstitial lies beside its partner or on an atom beside it. A binding energy is the separate parts' energy less the pair's, so it's positive where they attract. At a fixed charge the parts share it in the cheapest way that their counted states allow, which may leave a hole (h⁺) or an electron (e⁻) to the crystal. At a given Fermi level each has its own stable charge, and electrons come and go at that level. A neutral defect is the lowest of its neutral state and its charged ones with their carriers given to the crystal, at the band's edge or self-trapped. Each charge has the lowest sites, shape and spin that were found for it, so a level may join states on unlike sites. Levels are thermodynamic. Stable charges, structures and unlabelled values are HSE06's. A level at or just beyond an edge is of a localised state, and may lie inside the real gap, above all where HSE06's is too narrow. Another functional's values are for the same charges, from its own valence band, and may lie outside its own gap. They're left out where no such state was obtained in it, or its lowest isn't counted. A state isn't counted if a carrier has over 30% of its weight spread on the far half of the atoms, so shallow, hydrogen-like levels are missing, and such a donor or acceptor shows as charged across the gap. Nor is one in which the host breaks down at an extreme charge, by joining its anions with more holes than the parts bring or by further atoms leaving their sites, though most that have a milder charge's shape do count, as do most pairs with v_O at +2. Such states weren't searched in full. A state's energy is its cell's less the perfect cell's, with its electrons exchanged at the valence band's top and no reservoir for its atoms. Its nearest atoms are in Å from its middle. An atom's moment is the spin in its share of the cell, which can be a neighbour's dangling bond's. A small v is a vacancy.", "notes_with_values_in_HSE06_unless_they_name_another_method": ["Some of these results are doubtful; see the notes after them."], "band_gap_eV": {"HSE06": 7.24, "PBE0": 8.02, "r2SCAN": 6.0}, "binding_energies": {"at_fixed_charge": [{"reaction": "La_Hf(0) + Si_Hf(+2) → La_Hf–Si_Hf(+2)", "doubt": "Undecided, since in HSE06 it would move by -0.8 eV with the rearranged states that aren't counted.", "binding_eV": {"HSE06": 0.79, "PBE0": 0.79}}, {"reaction": "La_Hf(0) + Si_Hf(+1) → La_Hf–Si_Hf(+1)", "doubt": "Undecided, since in HSE06 it would move by +0.7 eV with the rearranged states that aren't counted.", "binding_eV": {"HSE06": 1.05, "PBE0": 1.06, "r2SCAN": 0.66}}, {"reaction": "La_Hf(-1) + Si_Hf(+1) → La_Hf–Si_Hf(0)", "binding_eV": {"HSE06": 0.8, "PBE0": 0.81, "r2SCAN": 0.68, "r2SCAN_in_the_large_cell": 0.64}}, {"reaction": "La_Hf(-1) + Si_Hf(0) → La_Hf–Si_Hf(-1)", "binding_eV": {"HSE06": 0.34, "PBE0": 0.34, "r2SCAN": 0.37, "r2SCAN_in_the_large_cell": 0.34}}, {"reaction": "La_Hf(-1) + Si_Hf(-1) → La_Hf–Si_Hf(-2)", "binding_eV": {"HSE06": 0.11, "PBE0": 0.11, "r2SCAN": 0.12, "r2SCAN_in_the_large_cell": 0.12}}, {"reaction": "La_Hf(-1) + Si_Hf(-2) → La_Hf–Si_Hf(-3)", "binding_eV": {"HSE06": -0.32, "PBE0": -0.33, "r2SCAN": -0.28, "r2SCAN_in_the_large_cell": -0.29}}], "by_fermi_level_in_HSE06": [{"fermi_level": "the valence band's top", "reaction": "La_Hf(+1) + Si_Hf(+2) + e⁻ → La_Hf–Si_Hf(+2)", "doubt": "Undecided, since in HSE06 it would move by +0.5 eV with the rearranged states that aren't counted.", "binding_eV": {"HSE06": 0.46}}, {"fermi_level": "mid-gap", "reaction": "La_Hf(-1) + Si_Hf(0) → La_Hf–Si_Hf(-1)", "binding_eV": {"HSE06": 0.34}}, {"fermi_level": "the conduction band's bottom", "reaction": "La_Hf(-1) + Si_Hf(-2) → La_Hf–Si_Hf(-3)", "binding_eV": {"HSE06": -0.32}}], "between_neutral_defects_in_HSE06": {"binding_eV": {"HSE06": 0.89}, "with_their_carriers_in_the_crystal": []}}, "stable_charges_in_HSE06": [2, 1, 0, -1, -2, -3], "charge_transition_levels": [{"transition": "(+2/+1)", "above_valence_band_eV": {"HSE06": 0.13, "PBE0": 0.51}, "below_conduction_band_in_HSE06_eV": 7.11}, {"transition": "(+1/0)", "above_valence_band_eV": {"HSE06": 0.76, "PBE0": 1.15, "r2SCAN": 0.11, "r2SCAN_in_the_large_cell": 0.12}, "below_conduction_band_in_HSE06_eV": 6.48}, {"transition": "(0/-1)", "above_valence_band_eV": {"HSE06": 1.07, "PBE0": 1.46, "r2SCAN": 0.39, "r2SCAN_in_the_large_cell": 0.39}, "below_conduction_band_in_HSE06_eV": 6.17}, {"transition": "(-1/-2)", "above_valence_band_eV": {"HSE06": 5.43, "PBE0": 5.82, "r2SCAN": 4.58, "r2SCAN_in_the_large_cell": 4.56}, "below_conduction_band_in_HSE06_eV": 1.81}, {"transition": "(-2/-3)", "above_valence_band_eV": {"HSE06": 5.83, "PBE0": 6.23, "r2SCAN": 5.19, "r2SCAN_in_the_large_cell": 5.18}, "below_conduction_band_in_HSE06_eV": 1.41}], "parts_alone": {"La_Hf": {"stable_charges_in_HSE06": [1, 0, -1], "charge_transition_levels": [{"transition": "(+1/0)", "above_valence_band_eV": {"HSE06": 0.33, "PBE0": 0.71, "r2SCAN": -0.12}, "below_conduction_band_in_HSE06_eV": 6.91}, {"transition": "(0/-1)", "above_valence_band_eV": {"HSE06": 0.52, "PBE0": 0.9, "r2SCAN": 0.12}, "below_conduction_band_in_HSE06_eV": 6.72}]}, "Si_Hf": {"stable_charges_in_HSE06": [2, 1, 0, -1, -2], "charge_transition_levels": [{"transition": "(+2/+1)", "above_valence_band_eV": {"HSE06": 0.39, "PBE0": 0.78, "r2SCAN": -0.32, "r2SCAN_in_the_large_cell": -0.33}, "below_conduction_band_in_HSE06_eV": 6.85}, {"transition": "(+1/0)", "above_valence_band_eV": {"HSE06": 0.61, "PBE0": 0.99, "r2SCAN": 0.08, "r2SCAN_in_the_large_cell": 0.09}, "below_conduction_band_in_HSE06_eV": 6.63}, {"transition": "(0/-1)", "above_valence_band_eV": {"HSE06": 5.2, "PBE0": 5.59, "r2SCAN": 4.33, "r2SCAN_in_the_large_cell": 4.34}, "below_conduction_band_in_HSE06_eV": 2.04}, {"transition": "(-1/-2)", "above_valence_band_eV": {"HSE06": 5.39, "PBE0": 5.79, "r2SCAN": 4.79, "r2SCAN_in_the_large_cell": 4.76}, "below_conduction_band_in_HSE06_eV": 1.85}]}}, "states": [{"method": "HSE06", "charge": 2, "stable_for_fermi_levels_eV": [0.0, 0.13], "net_spin_μB": 3, "structure": "One Si lies 0.55 Å from an 8-fold site of Hf, with 5 O at 1.70 to 1.83 Å. One La lies on an 8-fold site of Hf, with 8 O at 2.30 to 2.68 Å. Those two atoms are 3.55 Å apart. Its largest moments, in μB, are 0.72 on O, 0.56 on O, 0.50 on O, 0.42 on O, 0.33 on O and 0.19 on O.", "energy_eV": {"HSE06": 24562.344}, "of_which_Kumagai_Oba_correction_eV": 0.061, "nearest_atoms": ["Si -0.23 -1.52 -0.88", "La 0.23 1.52 0.88", "O -1.82 -1.53 -0.28", "O -0.91 -1.63 -2.51", "O 0.13 0.18 -1.21", "O 0.17 -3.28 -0.96", "O 0.41 -1.15 0.80", "O 2.49 1.66 0.48", "O 0.23 3.86 1.25", "O 0.22 2.79 -1.16", "O -1.00 1.69 2.96", "O 1.53 1.65 2.92", "O -2.18 1.66 0.54", "O 1.56 -1.58 -2.63", "O 2.46 -1.67 -0.17", "Si 0.32 -1.57 -3.63", "O -0.13 -3.25 1.78", "O -4.54 1.96 0.09", "O -0.95 -4.93 2.82", "O -6.27 2.89 -1.05"], "next_state_found": {"method": "HSE06", "higher_by_eV": {"HSE06": 0.23}, "net_spin_μB": 3, "structure": "One Si lies 0.54 Å from an 8-fold site of Hf, with 5 O at 1.70 to 1.83 Å. One La lies on an 8-fold site of Hf, with 8 O at 2.28 to 2.68 Å. Those two atoms are 3.56 Å apart. Its largest moments, in μB, are 0.71 on O, 0.50 on O, 0.48 on O, 0.42 on O, 0.42 on O and 0.19 on O."}}, {"method": "HSE06", "charge": 1, "stable_for_fermi_levels_eV": [0.13, 0.76], "net_spin_μB": 2, "structure": "One Si lies 0.55 Å from an 8-fold site of Hf, with 5 O at 1.70 to 1.83 Å. One La lies on an 8-fold site of Hf, with 8 O at 2.30 to 2.69 Å. Those two atoms are 3.55 Å apart. Its largest moments, in μB, are 0.71 on O, 0.49 on O, 0.43 on O and 0.20 on O.", "energy_eV": {"HSE06": 24562.474}, "of_which_Kumagai_Oba_correction_eV": -0.037, "nearest_atoms": ["Si -0.24 -1.52 -0.89", "La 0.24 1.52 0.89", "O -1.83 -1.54 -0.29", "O 0.12 0.18 -1.22", "O -0.93 -1.62 -2.52", "O 0.16 -3.28 -0.97", "O 0.39 -1.16 0.79", "O 2.50 1.68 0.49", "O -2.02 1.70 0.48", "O 0.23 3.87 1.24", "O 0.24 2.80 -1.16", "O 1.51 1.67 2.95", "O -1.05 1.70 2.94", "O 1.54 -1.58 -2.64", "O 2.44 -1.61 -0.17", "Si 0.30 -1.57 -3.64", "O -0.14 -3.26 1.78", "O -0.96 -4.94 2.83"], "next_state_found": {"method": "HSE06", "higher_by_eV": {"HSE06": 0.11}, "net_spin_μB": 2, "structure": "One Si lies 0.81 Å from an 8-fold site of Hf, with 5 O at 1.71 to 1.80 Å and 1 Si at 2.50 Å. One La lies on an 8-fold site of Hf, with 8 O at 2.28 to 2.64 Å. Those two atoms are 3.81 Å apart. Its largest moments, in μB, are 0.86 on O and 0.76 on O."}}, {"method": "HSE06", "charge": 0, "stable_for_fermi_levels_eV": [0.76, 1.07], "net_spin_μB": 1, "structure": "One Si lies 0.79 Å from an 8-fold site of Hf, with 5 O at 1.72 to 1.79 Å and 1 Si at 2.51 Å. One La lies on an 8-fold site of Hf, with 8 O at 2.29 to 2.56 Å. Those two atoms are 3.77 Å apart. Its largest moments, in μB, are 0.69 on O and 0.23 on O.", "energy_eV": {"HSE06": 24563.234}, "of_which_Kumagai_Oba_correction_eV": 0, "nearest_atoms": ["Si 0.00 -1.84 -0.42", "La 0.00 1.84 0.42", "O 0.00 -2.78 1.02", "O -0.01 -3.27 -1.38", "O -1.74 -1.53 -0.58", "O 1.75 -1.55 -0.58", "O 0.01 -0.52 0.78", "O 2.26 1.94 0.04", "O -2.27 1.90 0.04", "O -0.03 4.14 0.81", "O 1.27 1.89 2.51", "O -0.02 3.15 -1.65", "O -1.29 1.90 2.51", "Si 0.00 -1.50 2.06", "O 0.12 0.56 -1.79", "O 1.22 -1.18 -3.09"], "next_state_found": {"method": "HSE06", "higher_by_eV": {"HSE06": 0.03}, "net_spin_μB": 1, "structure": "One La lies on an 8-fold site of Hf, with 8 O at 2.30 to 2.59 Å. One Si lies 0.51 Å from an 8-fold site of Hf, with 5 O at 1.72 to 1.82 Å. Those two atoms are 3.50 Å apart. Its largest moments, in μB, are 0.52 on O and 0.40 on O."}}, {"method": "HSE06", "charge": -1, "stable_for_fermi_levels_eV": [1.07, 5.43], "net_spin_μB": 0, "structure": "One La lies on an 8-fold site of Hf, with 8 O at 2.30 to 2.49 Å. One Si lies 0.51 Å from an 8-fold site of Hf, with 5 O at 1.72 to 1.83 Å. Those two atoms are 3.48 Å apart.", "energy_eV": {"HSE06": 24564.308}, "of_which_Kumagai_Oba_correction_eV": 0.304, "nearest_atoms": ["La 0.24 -1.50 0.85", "Si -0.24 1.50 -0.85", "O -1.89 1.58 -0.37", "O 0.13 -0.18 -1.26", "O 0.12 0.99 0.83", "O 0.15 3.25 -1.01", "O -0.94 1.61 -2.54", "O 2.50 -1.69 0.46", "O -2.04 -1.69 0.44", "O 0.23 -3.86 1.21", "O -1.05 -1.66 2.91", "O 1.52 -1.68 2.91", "O 0.22 -2.80 -1.21", "O 1.55 1.60 -2.77", "O 2.39 1.57 -0.32", "Si 0.27 1.58 -3.68", "O 0.22 3.25 1.74"], "next_state_found": {"method": "HSE06", "higher_by_eV": {"HSE06": 0.2}, "net_spin_μB": 0, "structure": "One Si lies 0.72 Å from an 8-fold site of Hf, with 5 O at 1.75 to 1.78 Å and 1 Si at 2.53 Å. One La lies on an 8-fold site of Hf, with 8 O at 2.31 to 2.50 Å. Those two atoms are 3.69 Å apart."}}, {"method": "HSE06", "charge": -2, "stable_for_fermi_levels_eV": [5.43, 5.83], "net_spin_μB": 1, "structure": "One La lies on an 8-fold site of Hf, with 8 O at 2.29 to 2.46 Å. One Si lies 0.57 Å from an 8-fold site of Hf, with 4 O at 1.71 to 2.20 Å. Those two atoms are 3.29 Å apart. Its largest moments, in μB, are 0.61 on Si.", "energy_eV": {"HSE06": 24569.736}, "of_which_Kumagai_Oba_correction_eV": 0.828, "nearest_atoms": ["La 1.45 0.21 -0.74", "Si -1.45 -0.21 0.74", "O 0.13 0.03 1.34", "O -1.71 -1.89 0.43", "O -0.94 0.05 -0.94", "O -1.81 -1.05 2.74", "O 3.72 0.20 -1.06", "O 1.41 2.47 -0.32", "O 1.43 -2.08 -0.32", "O 1.42 1.48 -2.80", "O 1.43 -1.09 -2.79", "O 2.69 0.20 1.38", "O -1.78 2.35 0.43", "O -4.06 0.16 1.14", "O -1.83 1.53 2.94", "O -3.36 0.18 -1.43"], "next_state_found": {"method": "HSE06", "higher_by_eV": {"HSE06": 0.42}, "net_spin_μB": 1, "structure": "One Si lies 0.60 Å from an 8-fold site of Hf, with 4 O at 1.78 to 1.95 Å and 1 Si at 2.60 Å. One La lies on an 8-fold site of Hf, with 8 O at 2.31 to 2.51 Å. Those two atoms are 3.66 Å apart. Its largest moments, in μB, are 0.59 on Si."}}, {"method": "HSE06", "charge": -3, "stable_for_fermi_levels_eV": [5.83, 7.24], "net_spin_μB": 0, "structure": "One La lies on an 8-fold site of Hf, with 8 O at 2.31 to 2.49 Å. One Si lies 0.38 Å from an 8-fold site of Hf, with 3 O at 1.89 to 1.94 Å. Those two atoms are 3.33 Å apart.", "energy_eV": {"HSE06": 24575.562}, "of_which_Kumagai_Oba_correction_eV": 1.638, "nearest_atoms": ["La 1.51 0.11 -0.70", "Si -1.51 -0.11 0.70", "O 0.26 -0.03 1.35", "O -0.80 -0.02 -1.06", "O -1.61 -2.04 0.45", "O 3.79 0.12 -1.04", "O 1.48 2.39 -0.31", "O 1.52 -2.18 -0.31", "O 1.49 1.40 -2.78", "O 1.51 -1.18 -2.78", "O -1.70 2.34 0.45", "O 2.81 0.12 1.42", "O -1.78 -1.24 2.97", "O -4.09 0.11 1.16", "O -3.29 0.11 -1.42", "O -1.78 1.46 2.99", "Si -1.93 0.09 -2.20"]}, {"method": "HSE06", "charge": -4, "stable_for_fermi_levels_eV": null, "net_spin_μB": 1, "structure": "One La lies on an 8-fold site of Hf, with 8 O at 2.30 to 2.52 Å and 1 Si at 2.87 Å. One Si lies 0.49 Å from an 8-fold site of Hf, with 3 O at 1.77 to 1.93 Å. Those two atoms are 3.26 Å apart. Its largest moments, in μB, are 0.38 on Si and 0.11 on O.", "energy_eV": {"HSE06": 24583.79}, "of_which_Kumagai_Oba_correction_eV": 2.651}, {"method": "HSE06", "charge": -5, "stable_for_fermi_levels_eV": null, "net_spin_μB": 0, "structure": "One La lies on an 8-fold site of Hf, with 8 O at 2.18 to 2.55 Å. One Si lies between the sites, with 2 O at 1.70 to 1.72 Å, 1 Si at 2.41 Å and 1 Hf at 2.51 Å. An 8-fold site of Hf is empty, 3.54 Å from the La and 2.12 Å from the Si. Those two atoms are 3.07 Å apart.", "energy_eV": {"HSE06": 24591.06}, "of_which_Kumagai_Oba_correction_eV": 3.991}], "search": {"charges_tried": [-5, -4, -3, -2, -1, 0, 1, 2], "r2SCAN_relaxations_in_the_small_cell": 455, "r2SCAN_relaxations_in_the_main_cell": 53, "HSE06_relaxations": 38}, "host_crystal": {"lattice": "relaxed in r²SCAN", "primitive_cell_Å": ["3.2908 3.2908 2.9857", "-3.2908 -3.2908 2.9857", "3.2908 -3.2908 -2.9857"], "atoms_Å": ["Hf 0.0000 -1.6454 0.7464", "Hf 3.2908 -1.6454 2.2393", "Si 3.2908 -1.6454 -0.7464", "Si 0.0000 -1.6454 3.7321", "O 3.2908 -2.8605 -1.8219", "O 0.0000 -0.4302 4.8076", "O 1.2151 -1.6454 2.6566", "O 2.0756 -1.6454 0.3291", "O 0.0000 -3.7210 1.1637", "O 3.2908 0.4302 1.8219", "O -1.2151 -1.6454 2.6566", "O 4.5059 -1.6454 0.3291"], "static_permittivity_in_r2SCAN_xx_yy_zz": [11.6, 11.6, 11.6], "supercells": {"small": {"atoms": 96, "nearest_image_Å": 11.1}, "main": {"atoms": 180, "nearest_image_Å": 13.7, "matrix": [[3, 1, 1], [-1, 0, 2], [-2, -3, -2]], "k_point": [0.23, -0.23, 0.25]}, "large": {"atoms": 360, "nearest_image_Å": 15.9}}}, "notes_on_the_results": {"notes_with_values_in_HSE06_unless_they_name_another_method": ["La_Hf–Si_Hf(+1) has a state in which atoms of the host have joined or left their sites to take the further holes, which isn't counted. It would lie under the less positive charges for a Fermi level below 1.61 eV. The state that is given lies 1.38 eV above it.", "As the cell gives it, La_Hf would also take the charge -3 within 0.3 eV of the conduction band. That isn't counted, as those electrons may be the host's own, and so may those of any level as near to that band.", "La_Hf(-5) has a state in which atoms of the host have left their sites to take the further electrons, which isn't counted. It would lie under the more positive charges for a Fermi level above 7.21 eV.", "La_Hf(-4) has a state in which atoms of the host have left their sites to take the further electrons, which isn't counted. It would lie under the more positive charges for a Fermi level above 7.14 eV.", "As the cell gives it, Si_Hf would also take the charge -4 within 0.3 eV of the conduction band. That isn't counted, as those electrons may be the host's own, and so may those of any level as near to that band.", "Si_Hf(-6) has a state in which atoms of the host have left their sites to take the further electrons, which isn't counted. It would lie under the more positive charges for a Fermi level above 7.22 eV.", "Si_Hf(+2) has a state in which atoms of the host have joined or left their sites to take the further holes, which isn't counted. It would lie under the less positive charges for a Fermi level below 0.88 eV. The state that is given lies 0.77 eV above it."]}, "run_times": ["search of many r²SCAN relaxations, four at a time, in the small cell, 10 runs (96 atoms): 1,301 to 4,204 s each on 16 vCPUs (AMD EPYC).", "r²SCAN relaxation, in the main cell, 54 runs: 76 to 700 s each on 8 vCPUs (AMD EPYC, Intel Xeon).", "HSE06 band edges, in the primitive cell (12 atoms): 20 s on 32 vCPUs (AMD EPYC).", "r²SCAN band edges, in the primitive cell, 2 runs (12 atoms): 6 to 15 s each on 32 vCPUs (AMD EPYC).", "HSE06 relaxation, in the main cell, 39 runs: 7 to 42 s each on one H100.", "r²SCAN relaxation, in the large cell, 7 runs: 5 to 16 s each on one H100.", "PBE0 relaxation, in the main cell, 7 runs: 7 to 22 s each on one H100.", "PBE0 band edges, in the primitive cell (12 atoms): 15 s on 32 vCPUs (AMD EPYC)."]}